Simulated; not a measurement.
{"formula": "HfZrTiAl", "space_group": "I-4m2", "property": "orbital make-up of the electronic states", "method": {"name": "r²SCAN, with Löwdin's projections of the states", "program": "our DFT code", "known_error": "In our tests on 61 crystals, our DFT code and VASP agreed within 0.05 eV on a centre and 1 point on a share nine times in ten, but another choice of orbitals often changes a share by 10 to 60% of itself, and typically moves a centre by 0.1 eV, or by 0.3 for an early metal's d and 0.7 for a metal's p."}, "notes": ["Our DFT code projects the states on free atoms' orbitals, made orthogonal by Löwdin's method, and our own script averages over energy, so counts and shares are approximate.", "A shell's centre is the mean energy of the middle 80% of its filled states, over all its element's atoms, and its marks are the means around their 10% and 90% points. Its count includes its share of the bonds, so a formally empty shell has one too.", "Energies are from the Fermi level, and states are counted down to −17 eV. A shell may have gaps between its marks, so its centre is a mean and needn't be a level. Weight in a distant band can pull a mark far out, and the centre too.", "Densities of states are of both spins, and are converged to about 5%, except beside narrow peaks and in dips. Those at the Fermi level are averaged over about 0.1 eV, so beside a steep edge they take in its tail.", "The rest of the states lies in shells that aren't named, such as most elements' outer s, or in no orbital, as between the atoms. Most metals' empty p shells aren't projected on, so their neighbours' counts and shares take in part of that weight.", "These states are calculated without spin–orbit coupling, which would split Hf 5d."], "caution": "The crystal's structure or ground state is in some doubt; see the notes after the results.", "structure": {"cell": {"a": 4.155, "c": 9.021}, "sites": [["Hf", "2a", 0, 0, 0], ["Zr", "2c", 0, 0.5, 0.25], ["Ti", "2b", 0, 0, 0.5], ["Al", "2d", 0, 0.5, 0.75]], "relaxed_in": "r²SCAN", "starting_structure": "a calculated one from the Alexandria database"}, "values": {"filled_shells": {"Hf 5d": {"electrons_per_atom": 3.1, "centre_eV": -1.6, "lower_mark_eV": -3.9, "upper_mark_eV": -0.4}, "Zr 4d": {"electrons_per_atom": 3.2, "centre_eV": -1.67, "lower_mark_eV": -3.9, "upper_mark_eV": -0.5}, "Ti 3d": {"electrons_per_atom": 2.8, "centre_eV": -1.21, "lower_mark_eV": -3.0, "upper_mark_eV": -0.2}, "Al 3p": {"electrons_per_atom": 2.4, "centre_eV": -2.44, "lower_mark_eV": -4.3, "upper_mark_eV": -0.8}}, "states_at_the_fermi_level_per_eV_per_atom": 1.15, "mean_states_per_eV_per_atom_in_ranges_from_the_fermi_level": {"−1.5 to 0 eV": 1.07, "−0.3 to 0 eV": 0.8, "0 to 0.3 eV": 0.93, "0 to 1.5 eV": 0.94}, "shares_at_the_fermi_level_percent": {"Ti 3d": 37, "Hf 5d": 24, "Zr 4d": 18, "Al 3p": 9, "the rest": 11}, "states_at_the_fermi_level_per_eV_per_atom_of_its_element": {"Hf 5d": 1.11, "Zr 4d": 0.85, "Ti 3d": 1.7, "Al 3p": 0.43}}, "ground_state": {"method": "r²SCAN", "program": "our DFT code", "energy_above_hull_meV_per_atom": 72, "magnetic_order": "antiferromagnetic", "kind_of_order_is_decided_in_this_method": false}, "notes_on_the_results": {"notes": ["Within 1.5 eV of the Fermi level the density of states, per eV and atom and averaged over about 0.1 eV, is highest (1.92) at −1.45 eV. It stays above half of that from −1.63 to −1.27 eV, which reaches beyond those 1.5 eV. Within 1.5 eV of the Fermi level it is lowest (0.49) at +1.25 eV.", "The remaining notes are on the crystal's structure and ground state.", "The magnetic order is undecided, since the lowest states are too close to rank with confidence. DFT often gives a metal weak moments that the real one lacks, so this one's may not be real."]}, "run_times": {"this_property": ["Our DFT code, r²SCAN single point with density of states (8 atoms, 10×10×10 k-mesh, 17×17×17 k-mesh for the density of states, spin-polarised): 4.3 min on 16 vCPUs (AMD EPYC)."]}}